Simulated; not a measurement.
{"material": "amorphous SiO₂", "defect": "Lu in place of Si", "method": "These results are calculated by density functional theory, in the hybrid HSE06 unless a key names another functional. The film is modelled by 6 periodic cells, with no surface, which were chosen from 12 for a low energy, a wide gap and few dangling bonds. First the learned potential PET-MAD-S 1.6 quenched them from the melt at about 80 K/ps, with springs to keep hot anions from pairing. r²SCAN then aged each by keeping whichever of over 100 local disturbances lowered it, and r²SCAN+rVV10 relaxed it to zero stress. Plain r²SCAN then relaxed its atoms once more. Each site is a random Si atom of a cell. The film only relaxes about the defect, and isn't melted or annealed with it, so an impurity that was there during growth may be bonded otherwise. Our plane-wave PAW DFT code relaxed each charge at fixed volume and spin, first in r²SCAN (500 eV) from distorted starts and from the neighbouring charges' structures, and then in HSE06 (450 eV) from the best of those, at the k-point (¼, ¼, ¼), with Γ too for the band edges. Spin–orbit coupling and zero-point motion are left out. Charged cells have Kumagai and Oba's correction, and vertical levels that of Gake et al., both in our own code, with the film's dielectric constants from perturbation theory in r²SCAN, at Γ in one to three of its cells.", "known_error": "In our tests, mostly on vacancies, H and main-group guests in oxides and nitrides, a site's thermodynamic level in HSE06 moved by 0.05 eV in VASP at the same structures (root mean square), by 0.2 in a cell four times as large, and by 0.2 with 60% more starts, which moved a mean of six sites by 0.1. Most hardly moved, and a few by 1 eV or more. Those starts moved HSE06's vertical levels by 0.4 eV, and formation energies in both HSE06 and r²SCAN by 0.2, apart from two sites in Si₃N₄. Where we compared them, HSE06's gaps of such cells lay from about 1.5 eV under measured ones (SiO₂ and AlN) to about 1 over (Nb₂O₅), so whether a level near an edge is in a real film's gap isn't settled.", "check_against_measurements": "In HSE06, eleven vertical levels in amorphous oxides were 0.9 eV from measured absorption, photoemission and detrapping energies (root mean square), which misses our bar of 0.6, though an absorption also has the attraction that these leave out. The error in a change was 1.2 eV, against 2.1 for predicting none. HSE06's thermodynamic levels in two silicate glasses failed against redox potentials in melts: under 80% of pairs were in order, and changes were worse than predicting none. A melt compensates each charge and these cells don't, and the errors follow the defect's charge, by about 1 eV for each unit.", "warnings": ["Some of these results are doubtful; see the notes after them."], "definitions": "A level is the Fermi level at which two relaxed charges are equal in energy, whatever barrier lies between them. A vertical level keeps the atoms of its first charge, and has no attraction between electron and hole. Each method's edges are its own highest filled and lowest empty levels of the same cell with nothing added. They can be tail states, and they and the film's own traps can lie on the miscoordinated atoms that a fast quench leaves. U is the level at which a charge gains an electron less that at which it loses one. It is given only at sites where every carrier is on or beside the defect, and the spin on the Lu changes in both steps with no bond between anions made or broken, so its mean needn't be the difference of the mean levels. A carrier counts as spread if under about half of it lies in a sphere of 15 atoms' volume. So small a cell can't hold a shallow, hydrogen-like state. A state with no unpaired electron is spin-restricted. Each method has its own state of each charge, which is the lowest that it found, except that one with a spread carrier has to be 0.7 eV lower to count, and one with a carrier trapped elsewhere 0.5 eV. Charges that weren't tried can be lower, as the film itself can trap further carriers. A bond is any contact within 0.45 Å of the covalent radii's sum that no third atom bridges at over 80°. Formation energies have the Fermi level at the method's own valence edge, and exchange atoms with hcp Lu and Si. They leave out what the glass itself gained, where undoing the defect shows a gain. If the Lu held all the change, its formal valence would be the charge plus 4. An atom's spin or share is that in its Voronoi cell.", "charges_tried": ["0", "−1"], "site": "2 of 6", "place_angstrom": [8.33, 0.85, 11.11], "bonds_of_the_Si_that_was_there_in_r2scan": "O at 1.61, O at 1.62, O at 1.63, O at 1.63 Å", "the_host_cells_atoms_by_number_of_bonds_in_r2scan": {"O": {"2": 72}, "Si": {"4": 36}}, "structure_before_relaxing_made_from_the_r2scan_host": {"lattice_angstrom": [[11.727, 0.015, -0.007], [0.015, 11.403, 0.171], [-0.007, 0.171, 11.573]], "positions_angstrom": {"O1": [3.82, 2.45, 1.67], "O2": [4.86, 1.62, 11.24], "O3": [5.85, 9.45, 1.54], "O4": [7.17, 10.68, 3.38], "O5": [0.85, 3.22, 7.81], "O6": [8.36, 8.76, 2.03], "O7": [6.43, 3.31, 5.99], "O8": [9.11, 4.17, 11.43], "O9": [11.18, 3.27, 10.03], "O10": [3.22, 9.47, 1.35], "O11": [8.32, 3.77, 4.19], "O12": [1.16, 5.36, 11.24], "O13": [7.91, 1.78, 7.53], "O14": [8.79, 6.46, 0.84], "O15": [11.63, 5.28, 2.88], "O16": [5.78, 6.83, 11.23], "O17": [3.09, 5.37, 9.44], "O18": [7.32, 2.04, 10.7], "O19": [3.64, 5.29, 0.4], "O20": [8.17, 5.28, 6.36], "O21": [9.35, 11.15, 6.89], "O22": [2.46, 0.52, 0.26], "O23": [4.16, 6.84, 4.23], "O24": [1.59, 3.27, 2.78], "O25": [9.71, 1.6, 11.51], "O26": [4.35, 0.02, 2.32], "O27": [10.11, 4.2, 7.78], "O28": [1.82, 3.36, 5.32], "O29": [9.74, 2.1, 5.67], "O30": [3.39, 2.97, 7.4], "O31": [10.5, 1.63, 8.13], "O32": [2.71, 7.66, 7.98], "O33": [7.91, 6.12, 9.99], "O34": [2.26, 5.29, 6.94], "O35": [10.15, 9.5, 11.03], "O36": [11.37, 3.28, 1.02], "O37": [10.45, 6.17, 10.46], "O38": [9.48, 6.71, 3.33], "O39": [6.07, 1.78, 3.05], "O40": [0.41, 8.67, 6.94], "O41": [2.91, 10.07, 10.35], "O42": [8.49, 11.21, 10.05], "O43": [2.39, 10.21, 7.74], "O44": [5.48, 5.63, 2.1], "O45": [10.49, 5.0, 5.21], "O46": [3.56, 0.79, 8.89], "O47": [9.61, 8.83, 5.98], "O48": [8.69, 1.38, 3.32], "O49": [3.83, 4.37, 3.79], "O50": [10.86, 8.05, 1.54], "O51": [5.88, 4.16, 11.47], "O52": [2.65, 8.63, 5.55], "O53": [0.72, 6.24, 8.84], "O54": [0.58, 7.9, 10.9], "O55": [0.8, 9.96, 0.5], "O56": [4.88, 9.89, 8.46], "O57": [7.2, 9.56, 7.13], "O58": [11.51, 7.32, 4.8], "O59": [6.25, 5.4, 4.52], "O60": [7.83, 11.16, 0.94], "O61": [7.63, 8.71, 10.56], "O62": [7.03, 0.81, 5.27], "O63": [10.34, 6.71, 7.13], "O64": [10.8, 2.86, 3.47], "O65": [5.33, 1.24, 7.14], "O66": [3.54, 1.84, 4.09], "O67": [5.32, 2.93, 9.14], "O68": [4.46, 9.29, 3.81], "O69": [5.12, 8.33, 6.26], "O70": [9.31, 9.15, 8.58], "O71": [6.15, 7.63, 8.66], "O72": [2.7, 3.19, 10.94], "Si73": [0.28, 6.41, 10.38], "Si74": [0.06, 3.68, 2.53], "Si75": [5.88, 2.74, 10.65], "Si76": [4.47, 9.85, 2.3], "Si77": [10.8, 6.07, 4.03], "Si78": [5.82, 8.86, 7.63], "Si79": [11.47, 8.79, 0.22], "Si80": [9.37, 1.3, 7.03], "Si81": [6.67, 1.8, 6.49], "Si82": [3.46, 10.57, 8.91], "Si83": [10.33, 3.1, 11.4], "Si84": [8.88, 9.63, 10.06], "Si85": [6.84, 7.34, 10.1], "Si86": [11.11, 3.1, 8.43], "Si87": [3.4, 1.83, 0.23], "Si88": [8.82, 9.66, 7.13], "Si89": [2.02, 8.8, 7.04], "Si90": [7.33, 9.98, 1.93], "Si91": [4.92, 5.55, 3.63], "Si92": [2.36, 10.31, 0.25], "Si93": [4.12, 8.26, 4.99], "Si94": [10.93, 7.91, 6.2], "Si95": [4.49, 1.52, 2.82], "Si96": [7.23, 0.81, 3.68], "Si97": [7.3, 4.45, 5.26], "Si98": [9.41, 2.56, 4.17], "Si99": [9.04, 5.75, 11.09], "Si100": [2.69, 3.24, 3.97], "Si101": [2.24, 6.15, 8.3], "Si102": [2.64, 4.81, 10.9], "Si103": [4.38, 2.0, 8.19], "Si104": [9.36, 7.51, 1.93], "Si105": [5.25, 5.38, 0.51], "Si106": [9.77, 5.28, 6.65], "Si107": [2.07, 3.68, 6.87], "Lu108": [8.33, 0.85, 11.11]}}, "gap_in_hse06_ev": 7.51, "gap_in_r2scan_ev": 6.36, "levels": [{"charges": "0/−1", "above_valence_edge_in_hse06_ev": 1.57, "below_conduction_edge_in_hse06_ev": 5.94, "above_valence_edge_in_r2scan_ev": 0.96, "notes_on_hse06": ["Here the spin changes on the atoms beside the Lu, and hardly on the Lu itself."]}], "vertical_levels": [{"from_charge": "0", "to_charge": "−1", "above_valence_edge_in_hse06_ev": 3.23, "below_conduction_edge_in_hse06_ev": 4.28}, {"from_charge": "−1", "to_charge": "0", "above_valence_edge_in_hse06_ev": 0.65, "below_conduction_edge_in_hse06_ev": 6.86}], "states_in_hse06": [{"charge": "0", "unpaired_electrons": 1, "carriers": "on or beside the defect", "lowest_of_the_charges_tried_at_fermi_levels": "below 1.57 eV", "formation_energy_in_r2scan_ev": 2.0, "bonds_of_the_added_Lu": "O at 2.00, O at 2.04, O at 2.08, O at 2.15 Å", "atoms_with_most_spin": [{"atom": "O42", "spin": 0.61, "from_the_added_atom_angstrom": 2.1, "bonds": "Si at 1.65, Lu at 2.15 Å"}, {"atom": "O60", "spin": 0.33, "from_the_added_atom_angstrom": 2.1, "bonds": "Si at 1.62, Lu at 2.08 Å"}], "other_minima": [{"uncorrected_energy_over_this_in_hse06_ev": 0.13, "unpaired_electrons": 1}], "unpaired_electrons_tried_in_either_method": [1], "starts": {"HSE06": 3, "r²SCAN": 10}, "largest_force_ev_per_angstrom": 0.029, "relaxed_positions_of_atoms_that_moved_over_0.15_angstrom": {"O2": [4.69, 1.8, 11.07], "O3": [5.71, 9.14, 1.82], "O5": [0.85, 3.2, 7.63], "O6": [8.26, 8.48, 2.14], "O8": [9.32, 4.09, 11.33], "O9": [11.46, 3.45, 9.97], "O11": [8.42, 3.64, 4.23], "O12": [1.01, 5.66, 11.24], "O13": [8.01, 1.93, 7.42], "O14": [8.82, 6.25, 0.86], "O15": [11.93, 5.3, 3.08], "O16": [5.59, 6.93, 11.16], "O17": [2.99, 5.35, 9.56], "O18": [7.17, 2.5, 10.55], "O19": [3.42, 5.54, 0.54], "O21": [9.36, 11.17, 7.13], "O24": [1.72, 3.17, 2.74], "O25": [10.33, 1.69, 11.58], "O28": [1.86, 3.48, 5.2], "O29": [9.95, 1.95, 5.61], "O30": [3.37, 2.78, 7.13], "O32": [2.67, 7.61, 8.12], "O33": [7.72, 5.87, 10.08], "O34": [2.39, 5.24, 7.01], "O35": [10.04, 9.78, 11.02], "O36": [11.59, 3.63, 1.02], "O37": [10.27, 6.27, 10.28], "O38": [9.66, 6.59, 3.27], "O39": [6.2, 1.7, 3.02], "O42": [7.94, 10.87, 9.96], "O50": [10.77, 8.04, 1.35], "O51": [5.49, 4.33, 11.38], "O52": [2.57, 8.45, 5.67], "O54": [0.32, 8.09, 10.59], "O59": [6.38, 5.36, 4.38], "O60": [7.62, 10.73, 0.82], "O61": [7.73, 8.39, 10.67], "O67": [5.09, 3.1, 8.98], "O68": [4.19, 9.39, 3.95], "O72": [2.49, 3.36, 11.23], "Si73": [0.11, 6.53, 10.22], "Si74": [0.23, 3.74, 2.57], "Si75": [5.67, 2.97, 10.5], "Si76": [4.36, 9.81, 2.41], "Si77": [10.94, 6.06, 4.09], "Si79": [11.36, 8.9, 0.1], "Si83": [10.7, 3.21, 11.39], "Si84": [8.77, 9.46, 10.09], "Si85": [6.77, 7.19, 10.1], "Si90": [7.22, 9.69, 2.0], "Si98": [9.54, 2.48, 4.14], "Si102": [2.45, 4.97, 11.05], "Si104": [9.38, 7.36, 1.88], "Si105": [5.03, 5.54, 0.5], "Lu108": [8.43, 1.07, 11.14]}}, {"charge": "−1", "unpaired_electrons": 0, "lowest_of_the_charges_tried_at_fermi_levels": "above 1.57 eV", "formation_energy_in_r2scan_ev": 2.96, "correction_included_in_hse06_ev": 0.2, "bonds_of_the_added_Lu": "O at 2.05, O at 2.05, O at 2.07, O at 2.07 Å", "unpaired_electrons_tried_in_either_method": [0], "starts": {"HSE06": 1, "r²SCAN": 7}, "largest_force_ev_per_angstrom": 0.032, "relaxed_positions_of_atoms_that_moved_over_0.15_angstrom": {"O2": [4.72, 1.82, 11.1], "O3": [5.71, 9.15, 1.88], "O4": [7.14, 10.51, 3.59], "O6": [8.26, 8.56, 2.21], "O8": [9.27, 4.18, 11.39], "O9": [11.36, 3.42, 9.96], "O11": [8.37, 3.59, 4.25], "O12": [1.01, 5.63, 11.27], "O13": [8.11, 1.9, 7.46], "O15": [11.88, 5.26, 3.01], "O16": [5.62, 6.98, 11.19], "O17": [3.01, 5.38, 9.59], "O18": [7.16, 2.54, 10.46], "O19": [3.44, 5.57, 0.55], "O24": [1.66, 3.14, 2.76], "O25": [10.14, 1.69, 11.55], "O28": [1.84, 3.52, 5.22], "O29": [9.98, 1.94, 5.61], "O30": [3.41, 2.77, 7.07], "O32": [2.67, 7.63, 8.15], "O33": [7.73, 5.97, 10.06], "O34": [2.44, 5.26, 7.04], "O35": [10.05, 9.75, 10.96], "O36": [11.56, 3.53, 0.98], "O37": [10.29, 6.29, 10.29], "O38": [9.65, 6.61, 3.25], "O39": [6.15, 1.65, 3.13], "O42": [8.18, 10.99, 9.65], "O48": [8.76, 1.2, 3.36], "O50": [10.77, 8.12, 1.37], "O51": [5.51, 4.37, 11.4], "O52": [2.56, 8.4, 5.69], "O54": [0.37, 8.08, 10.64], "O59": [6.34, 5.29, 4.41], "O60": [7.57, 10.89, 1.08], "O61": [7.7, 8.54, 10.57], "O65": [5.52, 1.23, 7.34], "O67": [4.98, 3.18, 9.04], "O68": [4.09, 9.37, 3.94], "O70": [9.33, 8.94, 8.54], "O72": [2.53, 3.37, 11.25], "Si73": [0.13, 6.53, 10.26], "Si75": [5.68, 3.02, 10.51], "Si76": [4.33, 9.8, 2.41], "Si79": [11.35, 8.93, 0.08], "Si80": [9.53, 1.27, 7.02], "Si83": [10.58, 3.18, 11.38], "Si84": [8.79, 9.57, 9.94], "Si90": [7.2, 9.78, 2.12], "Si96": [7.28, 0.66, 3.76], "Si98": [9.5, 2.42, 4.14], "Si102": [2.47, 4.98, 11.08], "Si105": [5.06, 5.59, 0.51]}}], "notes_on_the_results": {"warnings": ["HSE06 often shares a hole between two O in silica, as at five of our six sites of Al there, where spin resonance finds it on one."]}}